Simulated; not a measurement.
{"material": "amorphous Sb₄₀Ge₆Te₅₄", "nominal_atomic_percent": {"Ge": 6.0, "Sb": 40.0, "Te": 54.0}, "how_its_cells_were_made": "A learned potential (a NEP) cooled 6 melts of about 100 atoms (starting temperature 1200 K) at 2.1 to 6.3 K/ps, under 0.3 GPa, and another, PET-MAD, annealed them. VASP, in r²SCAN+rVV10 without spin, then relaxed each glass's atoms and volume at 0 K. The melts were cooled under a load, which was chosen to bring six trial glasses near their measured densities. So fast a quench leaves more disorder than a real glass has, and the composition may really crystallise or unmix.", "cell": "Number 3 of 3. One cell's values scatter about the glass's.", "atoms_in_the_cell": {"Ge": 6, "Sb": 40, "Te": 54}, "structure": {"method": "A learned potential's quench, last relaxed in r²SCAN+rVV10 by our DFT code.", "cubic_cell_side_angstrom": 15.168, "positions_angstrom": {"Ge": [[5.25, 1.92, 7.04], [10.05, 8.77, 10.01], [1.45, 7.24, 12.17], [5.72, 8.49, 13.96], [11.47, 9.38, 5.0], [1.47, 3.95, 11.1]], "Sb": [[11.95, 13.39, 6.17], [2.19, 4.65, 8.62], [9.43, 9.65, 13.45], [6.16, 6.94, 4.08], [7.08, 13.65, 8.56], [14.97, 7.46, 14.42], [13.74, 3.05, 2.15], [5.67, 3.35, 4.86], [2.04, 0.3, 8.98], [6.58, 6.68, 0.69], [4.54, 7.23, 6.46], [9.84, 13.8, 13.18], [0.32, 13.03, 8.56], [1.5, 14.96, 0.37], [13.11, 3.85, 5.45], [1.93, 3.59, 0.11], [6.69, 6.12, 8.12], [6.02, 14.62, 12.72], [9.26, 12.75, 2.19], [12.4, 0.42, 2.74], [6.29, 0.83, 2.6], [14.55, 11.74, 13.54], [3.09, 7.14, 9.9], [6.01, 2.4, 0.18], [15.06, 12.49, 3.27], [8.07, 8.68, 7.62], [13.36, 7.74, 8.04], [10.97, 5.59, 4.38], [13.27, 1.99, 9.56], [4.67, 12.82, 7.04], [9.39, 2.5, 15.1], [12.64, 5.02, 13.62], [11.61, 13.08, 10.93], [7.41, 10.47, 2.05], [2.95, 10.93, 0.39], [1.84, 11.02, 10.06], [0.17, 8.0, 4.09], [6.08, 10.48, 11.01], [7.95, 13.77, 4.6], [6.82, 4.03, 11.84]], "Te": [[3.34, 9.12, 13.14], [11.51, 8.08, 12.32], [4.7, 13.91, 10.32], [7.93, 1.39, 11.92], [4.24, 8.44, 2.52], [11.91, 10.23, 8.72], [11.27, 15.14, 8.99], [5.61, 12.04, 4.53], [10.89, 3.25, 12.07], [12.11, 11.81, 3.64], [1.61, 8.84, 8.23], [11.25, 11.66, 14.43], [0.04, 1.8, 7.54], [2.15, 12.71, 13.43], [9.12, 8.42, 1.07], [8.21, 5.37, 13.98], [1.57, 12.29, 6.08], [13.98, 9.69, 6.07], [11.83, 3.88, 7.98], [14.1, 13.76, 0.81], [14.45, 14.87, 4.61], [7.61, 1.11, 7.72], [12.38, 7.62, 3.03], [6.28, 11.04, 14.58], [9.28, 12.2, 6.54], [10.83, 7.02, 6.84], [3.36, 4.91, 5.3], [14.85, 9.75, 11.38], [2.67, 9.63, 4.57], [7.88, 4.65, 6.03], [1.05, 1.46, 11.63], [3.11, 5.1, 12.81], [11.11, 4.49, 1.08], [4.57, 3.21, 9.22], [3.49, 0.2, 6.18], [5.57, 9.99, 8.26], [7.36, 14.26, 0.65], [15.05, 5.87, 6.05], [8.66, 2.39, 2.77], [14.23, 2.72, 14.48], [0.97, 5.96, 1.31], [8.14, 8.8, 4.79], [0.23, 9.77, 0.88], [10.69, 0.54, 5.13], [4.52, 4.46, 1.31], [6.99, 7.86, 11.74], [4.04, 1.25, 13.67], [2.83, 13.39, 2.28], [1.33, 1.99, 2.55], [11.44, 0.58, 14.37], [14.46, 5.45, 11.15], [8.84, 11.21, 10.73], [9.14, 4.78, 10.39], [14.09, 14.0, 11.81]]}}, "density": {"method": "The volume that VASP's r²SCAN+rVV10 gave after the learned potential's quench.", "known_error": "It was about 4% under the measured density in 32 chalcogenide glasses and films.", "g_per_cm3": 5.8}, "thermal_conductivity": {"method": "Calculated by the harmonic theory of Allen and Feldman, in r²SCAN+rVV10 without spin, by our plane-wave PAW DFT code. That relaxed the cell's atoms again at its volume, to 0.003 eV/Å, and found its force constants by perturbation theory, at 300 eV and Γ. They were interpolated to 4×4×4 wavevectors, with the long-ranged forces of the Born charges. A mode's diffusivity sums its couplings to the others by the heat flux, and we gave that sum's delta function a Gaussian's standard deviation of 0.26 meV, which is four spacings of the lower half of the modes. The modes have Bose–Einstein statistics, and the structure is frozen at every temperature. Anharmonicity, the long free paths of sound waves, any electrons' heat and a film's interfaces are left out.", "known_error": "It usually reads low, and it failed its check on changes. For about 35 chalcogenide glasses and films at room temperature, it gave a median of about 0.75 of the measured value, and 0.6 to 1.15 for eight in ten. Most bulk selenides read about 0.7, as did Ge₂Sb₂Te₅, the best-measured film, while one laboratory's films and two Te-rich glasses mostly read high. It followed the changes among bulk Ge–Ga–Se glasses, but among like tellurides it did worse than assuming none. Other temperatures are unchecked, and many such glasses soften or crystallise below 600 K.", "at_300_k_w_per_m_k": 0.155, "along_x_y_and_z_at_300_k_w_per_m_k": [0.145, 0.157, 0.161], "by_temperature_w_per_m_k": {"100 K": 0.145, "150 K": 0.15, "200 K": 0.153, "250 K": 0.154, "300 K": 0.155, "400 K": 0.155, "500 K": 0.155, "600 K": 0.156}}, "dielectric_response": {"method": "Perturbation theory in r²SCAN+rVV10 by our DFT code, on one shifted k-point, with the ions' part from the harmonic modes at Γ. One soft mode can dominate that part in a cell.", "known_error": "These weren't checked against measurements, and defect levels in a quenched cell's gap can inflate them. In 99 chalcogenide cells the electronic constant was a median 6% above that of a method in VASP, and the static one 9%. In this cell, the program warned that the k-points may be too few for this response.", "electronic_dielectric_constant": 20.9, "static_dielectric_constant": 44.1, "mean_born_charges_e": {"Ge": 2.15, "Sb": 2.57, "Te": -2.14}}, "notes_on_the_results": {"remarks": ["3 of the 6 melts showed Bragg peaks at first, and ended amorphous only when cooled again, faster.", "3 of the 6 melts ended with crystallites or stacked layers, and are left out."]}, "run_times": ["r²SCAN+rVV10 relaxation, perturbation theory with a field and Allen–Feldman sums in our DFT code (100 atoms): 3,235 s on 16 vCPUs (AMD EPYC)."]}